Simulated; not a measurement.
{"material": "amorphous Al₅₂Ca₃₉Ge₉ oxide", "family": "silicate glasses and oxynitrides", "design": {"base": "Al", "second": "Ge", "second_percent": 9, "third": "Ca", "third_percent": 39, "fourth": null, "fourth_percent": 0, "nitrogen": 0}, "nominal_atomic_percent": {"Al": 22.13, "Ca": 16.6, "Ge": 3.83, "O": 57.45}, "method": "One cell of this glass, which learned potentials quenched from the melt and DFT then relaxed. One cell's values scatter about the glass's. Springs kept the hot anions from pairing. So fast a quench leaves more disorder than a real glass has, and the composition may really crystallise or unmix. VASP then calculated the cells in r²SCAN+rVV10 at one k-point, without spin. A cell counts as relaxed if no force is over 0.15 eV/Å. A learned potential proposes how the ions follow a strain or a field, and directions in which it slides are pinned. That can leave one cell's modulus a fifth too high. The moduli are Voigt's averages, an upper bound. Neighbours are counted within 1.32 times the cation's usual distance to its three nearest anions, and their means are over the cations. The mean bond length averages each kind of bond's median. The formation energy is from the elements' crystals and molecules, whose runs had their own cutoff and k-meshes, with no correction. The electrons' responses are plain r²SCAN's. The spectrum is of independent electrons on a finer mesh, with the empty bands raised by HSE06's shift. Tauc's line is fitted where α is 30,000 to 200,000 per cm, and no gap is given where it ends well below the cells' lowest transitions. The index is at 633 nm, from ε∞ in a finite field, with that spectrum's dispersion.", "check_against_measurements": {"summary": "Against measurements on dense films and bulk glasses of oxides and oxynitrides, this method's mean error, and its root-mean-square error in a change, were: density 1% low and 5% (45 cases); Young's modulus 18% low and 21% (29 cases); index 1% high and 3% (34 cases); dielectric constant κ 3% low and 37% (76 cases); Tauc gap 13% low and 23% (31 cases, and 1 with no value). Over amorphous materials of all sorts, they were 1% high and 2% for 50 bond lengths, and 1% high and 13% for 53 coordination numbers. No formation energy or thermal conductivity was compared.", "properties": {"density": {"bar": "met", "least_change_taken_as_resolved": "12%"}, "Young's modulus": {"bar": "missed, with an error in a change of 21% (23% among films), against a bar of 11% and 64% for predicting no change", "least_change_taken_as_resolved": "26%"}, "refractive index": {"bar": "missed, with an error in a change of 4.1% among films, against a bar of 3.5% and 19% for predicting no change", "least_change_taken_as_resolved": "7%"}, "dielectric constant κ": {"bar": "missed, with an error in a change of 37% (45% among films), against a bar of 15% and 90% for predicting no change", "least_change_taken_as_resolved": "57%"}, "Tauc gap": {"bar": "missed, with an error in a change of 23%, against a bar of 9% and 39% for predicting no change", "least_change_taken_as_resolved": "26%"}, "mean bond length": {"bar": "missed, with an error in a change of 2.7% among films, against a bar of 2% and 22% for predicting no change", "least_change_taken_as_resolved": "4%"}, "mean coordination number": {"bar": "missed, with an error in a change of 13% (15% among films), against a bar of 10% and 69% for predicting no change", "least_change_taken_as_resolved": "17%"}}}, "atoms_in_the_cell": {"Al": 22, "Ca": 17, "Ge": 4, "O": 58}, "density_g_per_cm3": 3.008, "youngs_modulus_gpa": 88.911, "mean_coordination": 4.674, "mean_bond_length_angstrom": 2.052, "formation_energy_ev_per_atom": -3.112, "static_dielectric_constant": 8.463, "refractive_index": 1.68, "tauc_gap_ev": 5.133, "bulk_modulus_gpa": 67.082, "shear_modulus_gpa": 34.755, "electronic_dielectric_constant": 2.767, "hse06_gap_between_levels_at_gamma_ev": 4.661, "failures": [], "structure_from_the_learned_potential": {"cubic_cell_side_angstrom": 11.124, "positions_angstrom": {"Al": [[3.765, 8.965, 7.474], [5.746, 4.992, 10.696], [10.718, 5.076, 5.456], [5.575, 1.765, 9.707], [3.98, 0.531, 1.366], [8.244, 7.079, 5.244], [7.089, 2.132, 7.113], [1.464, 10.758, 7.181], [2.697, 4.934, 6.685], [1.859, 2.602, 2.538], [8.663, 5.984, 11.104], [1.383, 7.289, 6.918], [10.453, 4.515, 2.241], [10.06, 9.424, 5.334], [5.01, 7.07, 5.37], [3.432, 10.76, 9.692], [4.672, 3.521, 1.929], [10.049, 7.111, 2.912], [1.181, 2.467, 5.579], [7.842, 0.287, 4.752], [8.099, 3.598, 9.663], [3.502, 6.239, 9.231]], "Ca": [[2.328, 5.43, 1.284], [3.796, 8.474, 1.727], [4.594, 3.698, 4.877], [9.677, 8.89, 8.317], [6.755, 9.606, 2.572], [7.307, 5.189, 7.36], [6.479, 10.193, 7.096], [6.349, 6.37, 2.535], [7.349, 2.411, 1.561], [1.102, 10.533, 1.341], [2.251, 2.556, 8.672], [7.875, 3.753, 4.359], [6.164, 8.206, 10.17], [4.166, 9.95, 4.545], [10.078, 1.421, 3.181], [10.066, 1.69, 7.491], [1.436, 8.364, 9.791]], "Ge": [[1.525, 8.187, 3.906], [7.926, 10.936, 10.21], [10.281, 1.745, 10.684], [9.552, 8.898, 0.428]], "O": [[6.28, 3.439, 9.93], [10.882, 8.133, 4.351], [8.362, 7.227, 3.483], [0.804, 3.764, 1.701], [8.287, 10.154, 0.661], [8.503, 5.272, 9.492], [1.092, 5.649, 6.295], [10.614, 0.95, 1.043], [5.997, 4.007, 3.004], [6.674, 0.85, 10.762], [8.636, 7.687, 10.668], [3.248, 3.62, 2.929], [2.399, 1.236, 1.636], [8.285, 3.028, 8.049], [6.01, 1.227, 8.096], [9.107, 5.642, 5.895], [5.902, 8.088, 1.154], [5.062, 8.451, 6.465], [1.856, 7.084, 2.617], [10.794, 9.456, 10.506], [2.79, 6.85, 10.704], [0.218, 2.376, 9.501], [9.361, 0.6, 9.556], [9.204, 3.429, 2.622], [2.642, 3.307, 6.075], [2.89, 4.782, 8.438], [10.339, 8.583, 1.919], [7.124, 5.394, 0.587], [9.888, 5.932, 1.298], [6.464, 3.389, 6.107], [6.649, 6.402, 5.498], [4.039, 5.67, 5.864], [1.143, 1.337, 6.927], [7.577, 9.711, 9.038], [6.469, 10.365, 4.819], [1.075, 1.925, 3.946], [3.247, 10.301, 0.254], [4.806, 7.717, 3.752], [4.436, 4.726, 0.682], [2.099, 9.693, 3.255], [4.757, 10.549, 2.451], [5.286, 6.139, 9.423], [2.886, 7.485, 8.001], [7.759, 1.536, 3.574], [0.23, 7.614, 8.115], [1.88, 10.488, 8.896], [4.555, 9.61, 8.928], [8.102, 0.89, 6.394], [8.746, 8.519, 6.152], [3.037, 10.297, 6.561], [5.028, 1.978, 1.219], [11.02, 10.079, 6.675], [2.174, 8.006, 5.52], [10.713, 5.545, 3.703], [9.39, 10.651, 4.311], [8.931, 2.859, 10.99], [3.874, 1.349, 9.73], [10.763, 3.339, 5.778]]}}, "structure_relaxed_by_dft": {"cubic_cell_side_angstrom": 11.123, "positions_angstrom": {"Al": [[3.764, 8.961, 7.475], [5.743, 4.996, 10.696], [10.717, 5.073, 5.462], [5.574, 1.768, 9.7], [3.973, 0.535, 1.366], [8.245, 7.078, 5.251], [7.098, 2.126, 7.109], [1.482, 10.761, 7.158], [2.699, 4.932, 6.675], [1.85, 2.601, 2.535], [8.659, 5.99, 11.11], [1.369, 7.296, 6.919], [10.447, 4.507, 2.245], [10.063, 9.416, 5.318], [5.014, 7.063, 5.375], [3.429, 10.756, 9.688], [4.668, 3.527, 1.936], [10.048, 7.103, 2.916], [1.182, 2.463, 5.572], [7.841, 0.278, 4.759], [8.099, 3.6, 9.666], [3.504, 6.24, 9.222]], "Ca": [[2.319, 5.434, 1.274], [3.801, 8.48, 1.723], [4.603, 3.688, 4.877], [9.711, 8.983, 8.304], [6.75, 9.633, 2.572], [7.294, 5.184, 7.366], [6.463, 10.189, 7.106], [6.339, 6.384, 2.538], [7.342, 2.403, 1.571], [1.103, 10.535, 1.345], [2.257, 2.552, 8.656], [7.864, 3.767, 4.35], [6.176, 8.195, 10.17], [4.174, 9.926, 4.541], [10.06, 1.415, 3.19], [10.075, 1.711, 7.494], [1.439, 8.362, 9.797]], "Ge": [[1.532, 8.182, 3.908], [7.919, 10.936, 10.207], [10.283, 1.735, 10.685], [9.558, 8.905, 0.437]], "O": [[6.278, 3.443, 9.926], [10.883, 8.119, 4.35], [8.361, 7.219, 3.489], [0.8, 3.764, 1.697], [8.293, 10.17, 0.673], [8.498, 5.277, 9.501], [1.091, 5.652, 6.301], [10.616, 0.948, 1.052], [5.995, 4.019, 3.007], [6.662, 0.849, 10.759], [8.623, 7.696, 10.693], [3.242, 3.615, 2.936], [2.394, 1.237, 1.634], [8.285, 3.029, 8.051], [6.016, 1.222, 8.092], [9.104, 5.637, 5.893], [5.909, 8.103, 1.158], [5.068, 8.434, 6.479], [1.863, 7.081, 2.612], [10.805, 9.472, 10.516], [2.792, 6.846, 10.699], [0.225, 2.374, 9.501], [9.364, 0.588, 9.546], [9.198, 3.42, 2.629], [2.644, 3.304, 6.065], [2.901, 4.781, 8.427], [10.344, 8.574, 1.929], [7.115, 5.404, 0.591], [9.882, 5.925, 1.306], [6.469, 3.386, 6.105], [6.652, 6.396, 5.505], [4.046, 5.663, 5.856], [1.148, 1.34, 6.926], [7.579, 9.699, 9.037], [6.461, 10.365, 4.83], [1.064, 1.92, 3.94], [3.241, 10.303, 0.252], [4.806, 7.718, 3.759], [4.434, 4.73, 0.686], [2.104, 9.692, 3.253], [4.749, 10.55, 2.451], [5.287, 6.14, 9.419], [2.875, 7.486, 8.002], [7.742, 1.524, 3.576], [0.218, 7.645, 8.113], [1.883, 10.475, 8.875], [4.555, 9.604, 8.93], [8.123, 0.887, 6.395], [8.755, 8.518, 6.154], [3.06, 10.299, 6.551], [5.024, 1.98, 1.235], [11.043, 10.085, 6.633], [2.173, 8.006, 5.527], [10.711, 5.535, 3.707], [9.373, 10.629, 4.289], [8.922, 2.842, 10.987], [3.874, 1.346, 9.731], [10.766, 3.336, 5.78]]}}, "run_times": ["melt and quench on the learned potential PET-MAD-S 1.6 (with VASP's single points, to correct its pressure), 6 runs (98 to 101 atoms): 3,943 to 7,319 s each on 4 vCPUs (AMD EPYC, Intel Xeon).", "r²SCAN+rVV10 relaxation in VASP, 6 runs (98 to 101 atoms): 380 to 1,395 s each on 16 vCPUs (AMD EPYC, Intel Xeon).", "r²SCAN response to a field in VASP, 4 runs (99 to 101 atoms): 1,224 to 2,472 s each on 16 vCPUs (AMD EPYC, Intel Xeon).", "r²SCAN+rVV10 force constants in VASP, 4 runs (99 to 101 atoms): 1,321 to 1,486 s each on 16 vCPUs (AMD EPYC).", "r²SCAN+rVV10 elastic constants in VASP, 5 runs (98 to 101 atoms): 1,530 to 2,615 s each on 16 vCPUs (AMD EPYC, Intel Xeon).", "HSE06 levels in VASP, 4 runs (99 to 101 atoms): 141 to 243 s each on 16 vCPUs (AMD EPYC).", "r²SCAN optical spectrum in VASP, 4 runs (99 to 101 atoms): 623 to 701 s each on 16 vCPUs (AMD EPYC, Intel Xeon).", "r²SCAN+rVV10 elastic constants in VASP, with no result: 1,983 s on 16 vCPUs (AMD EPYC)."]}